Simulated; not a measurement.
{"formula": "Co4MnSe8", "space_group": "F-43m", "property": "Raman spectrum", "method": {"name": "harmonic modes at Γ, from force constants by displacements in r²SCAN", "program": "The DFT code, with our own scripts for the modes and their symmetries", "known_error": "In our tests on 8 metals, half of 23 measured Raman lines were met within 2.1%, but three were 13 to 15% off."}, "notes": ["Only a few kinds of bond are examined in naming a mode's motion, so it may also stretch others.", "The lines' areas aren't calculated.", "Scattering by magnons is left out.", "The k-points can move a metal's low modes far: in our tests a denser mesh raised one by half in one metal, and made a large imaginary one real in another.", "The remaining notes are on the crystal's structure and ground state.", "Without a U, r²SCAN can turn an insulating sulfide or selenide with moments into a metal, as r²SCAN did GaV₄S₈ in our tests, though most such metals had no gap in HSE06 either.", "r²SCAN can give a metal moments that are too large, or that the real one lacks, and can choose the wrong order."], "caution": "Some of these results are doubtful; see the notes after them.", "structure": {"cell": {"a": 10.031}, "sites": [["Co", "16e", 0.3785, 0.3785, 0.3785], ["Mn", "4a", 0, 0, 0], ["Se", "16e", 0.138, 0.138, 0.138], ["Se", "16e", 0.6117, 0.6117, 0.6117]], "relaxed_in": "r²SCAN", "starting_structure": "a calculated one from the Alexandria database"}, "values": {"lines_allowed_by_symmetry": 12, "strongest_line_cm-1": null, "strongest_line_percent_of_area": null, "strongest_line_efficiency_1e-9_per_cm_per_sr": null, "total_efficiency_1e-9_per_cm_per_sr": null, "lines": [{"frequency_cm-1": 111, "symmetry": "T2", "kinetic_energy_and_motion": "Se 64%, Mn 21%, Co 16%"}, {"frequency_cm-1": 134, "symmetry": "T2", "kinetic_energy_and_motion": "Se 80%"}, {"frequency_cm-1": 154, "symmetry": "E", "kinetic_energy_and_motion": "Se 99%"}, {"frequency_cm-1": 163, "symmetry": "E", "kinetic_energy_and_motion": "Se 75%, Co 25%"}, {"frequency_cm-1": 172, "symmetry": "A1", "kinetic_energy_and_motion": "Se 89%"}, {"frequency_cm-1": 190, "symmetry": "T2", "kinetic_energy_and_motion": "Se 93%"}, {"frequency_cm-1": 229, "symmetry": "A1", "kinetic_energy_and_motion": "Se 97%"}, {"frequency_cm-1": 235, "symmetry": "E", "kinetic_energy_and_motion": "Co 74%, Se 26%; stretches Co–Se"}, {"frequency_cm-1": 245, "symmetry": "T2", "kinetic_energy_and_motion": "Co 73%, Se 27%; stretches Co–Se"}, {"frequency_cm-1": 259, "symmetry": "T2", "kinetic_energy_and_motion": "Co 73%, Se 26%; stretches Co–Se"}, {"frequency_cm-1": 267, "symmetry": "T2", "kinetic_energy_and_motion": "Mn 56%, Se 42%; stretches Mn–Se"}, {"frequency_cm-1": 274, "symmetry": "A1", "kinetic_energy_and_motion": "Co 86%; stretches Co–Se"}], "optical_modes_by_where_symmetry_allows_them": {"Raman": "3A1 + 3E", "Raman and infrared": "6T2", "neither Raman nor infrared": "3T1"}}, "ground_state": {"method": "r²SCAN", "program": "dft", "energy_above_hull_meV_per_atom": 42, "magnetic_order": "ferromagnetic"}, "notes_on_the_results": {"notes": ["In r²SCAN the crystal has no gap, so any laser would be in resonance.", "A separate calculation of its harmonic spectrum, by frozen waves, found no imaginary mode at its own wavevectors.", "The remaining notes are on the crystal's structure and ground state.", "The Mn ions lie on a symmetry axis and, by a rough count from the net moment, may have their d level partly filled. Uniform strains that split it led to no clearly lower state, but no run started from a Jahn–Teller distortion that alternates from ion to ion. So r²SCAN could have missed a gap that needs such a distortion, or an order of the orbitals or charges."]}, "run_times": {"this_property": ["r²SCAN finite-difference Γ-point phonons with their ground state (13 atoms, 7×7×7 k-mesh, spin-polarised): 7.9 min on 16 vCPUs (AMD EPYC)."]}}